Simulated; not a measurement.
{"formula": "Sr2ZnS3", "space_group": "Pnma", "property": "lattice thermal conductivity", "of": {"temperature_K": 600}, "method": {"name": "the phonons' Boltzmann equation with three-phonon, four-phonon and isotope scattering, and wave-like tunnelling between branches, on forces from r²SCAN", "program": "The DFT code, phono3py 4.13 and FourPhonon 1.3, with our own scripts for the force constants", "known_error": "In our test of r²SCAN near 300 K on 7 crystals with such strongly damped phonons, it was typically a factor of 1.4 from the measured value, and mostly too low."}, "notes": ["The crystal is taken as perfectly ordered, and any mixing of its elements on one kind of site, as in a solid solution, would usually lower the conductivity, and greatly if their masses differ widely.", "The conductivity is a mean over directions, for the perfect lattice as it is at 0 K, whether or not that survives to this temperature.", "The force constants were fitted to the forces in 58 randomly displaced supercells, with Born charges found by perturbation theory with r²SCAN.", "The strongest bonds set the cubic forces' share, which says little of a loosely held atom.", "The carriers' medians are weighted by the heat that each mode carries, and that of the free path needn't be the product of the other two. These medians follow whichever modes still carry the heat, so more scattering can raise them.", "Branches are counted from the lowest at each wavevector.", "The phonons' mesh has 273 wavevectors, and a listed mode's share of the heat is that of all its equivalent wavevectors together. The modes nearest Γ also stand for the longer waves that the mesh misses, so their shares, and those of the lowest frequencies, depend on the mesh.", "Tunnelling between branches is in the conductivity, and is left out of the shares of the heat and of the medians.", "The grains' walls are taken to scatter every phonon. The values by axis within one grain have the bulk crystal's tunnelling.", "An element's sites are numbered in the order in which the structure lists them.", "Wavevectors q are in the reciprocal axes of the conventional cell.", "The remaining notes are on the crystal's structure and ground state.", "The gap in r²SCAN is typically 20 to 30% too narrow, by our tests."], "caution": "Some of these results are doubtful; see the notes after them.", "values": {"conductivity_W_per_m_K": 1.1, "conductivity_by_axis_W_per_m_K": {"a": 0.92, "b": 1.5, "c": 0.85}, "isotopically_pure_conductivity_W_per_m_K": 1.1, "conductivity_in_100_nm_grains_W_per_m_K": 0.97, "conductivity_by_axis_within_one_100_nm_grain_W_per_m_K": {"a": 0.83, "b": 1.3, "c": 0.76}, "frequency_below_which_heat_is_carried_in_100_nm_grains_cm-1": {"50%": 53, "90%": 135}, "percent_of_heat_by_the_lowest_three_branches_in_100_nm_grains": 46, "lattice_thermal_diffusivity_mm2_per_s": 0.64, "isochoric_heat_capacity_MJ_per_m3_K": 1.72, "heat_carriers": {"median_free_path_nm": 9.7, "median_speed_km_per_s": 2.4, "median_lifetime_ps": 3.5, "percent_of_heat_capacity_that_carries_half_the_heat": 0.91}, "frequency_below_which_heat_is_carried_cm-1": {"50%": 50, "90%": 127}, "percent_of_heat_by_frequency_cm-1": {"0 to 40": 34, "40 to 60": 27, "60 to 80": 15, "80 to 100": 8, "100 to 120": 5, "120 to 140": 4, "140 to 160": 2, "160 to 180": 0, "over 180": 5}, "percent_of_heat_by_branch": {"1": 18, "2": 17, "3": 15, "4": 5, "5": 12, "6": 5, "7 to 72": 28}, "modes_that_carry_the_most_heat": [{"branch": 3, "at": "q = (0, 1/13, 0)", "equivalent_wavevectors": 2, "frequency_cm-1": 32, "speed_km_per_s": 5.0, "lifetime_ps": 16, "percent_of_heat": 4.8}, {"branch": 5, "at": "q = (1/7, 1/13, 1/3)", "equivalent_wavevectors": 8, "frequency_cm-1": 52, "speed_km_per_s": 4.4, "lifetime_ps": 4.2, "percent_of_heat": 3.0}, {"branch": 5, "at": "q = (0, 1/13, 1/3)", "equivalent_wavevectors": 4, "frequency_cm-1": 44, "speed_km_per_s": 4.4, "lifetime_ps": 6.4, "percent_of_heat": 2.6}, {"branch": 5, "at": "q = (1/7, 0, 1/3)", "equivalent_wavevectors": 4, "frequency_cm-1": 42, "speed_km_per_s": 4.3, "lifetime_ps": 6.2, "percent_of_heat": 2.5}, {"branch": 2, "at": "q = (1/7, 1/13, 1/3)", "equivalent_wavevectors": 8, "frequency_cm-1": 32, "speed_km_per_s": 2.8, "lifetime_ps": 7.2, "percent_of_heat": 2.0}, {"branch": 3, "at": "q = (1/7, 1/13, 0)", "equivalent_wavevectors": 4, "frequency_cm-1": 42, "speed_km_per_s": 4.8, "lifetime_ps": 4.4, "percent_of_heat": 2.0}, {"branch": 3, "at": "q = (1/7, 0, 0)", "equivalent_wavevectors": 2, "frequency_cm-1": 25, "speed_km_per_s": 4.4, "lifetime_ps": 9.5, "percent_of_heat": 1.9}, {"branch": 1, "at": "q = (1/7, 1/13, 0)", "equivalent_wavevectors": 4, "frequency_cm-1": 23, "speed_km_per_s": 2.6, "lifetime_ps": 13, "percent_of_heat": 1.7}], "heat_capacity_weighted_anharmonic_linewidth_percent_of_frequency": 4.7, "cubic_forces_at_classical_thermal_displacements_percent_of_harmonic": 29, "four_phonon_percent_of_heat_carrying_phonons_scattering": 13, "tunnelling_percent_of_conductivity": 23}, "structure": {"cell": {"a": 8.481, "b": 4.072, "c": 16.438}, "sites": [["Sr", "4c", 0.0804, 0.25, 0.2149], ["Sr", "4c", 0.2424, 0.25, 0.9579], ["Zn", "4c", 0.128, 0.25, 0.6338], ["S", "4c", 0.0061, 0.25, 0.4006], ["S", "4c", 0.1812, 0.25, 0.7737], ["S", "4c", 0.3737, 0.25, 0.5719]], "relaxed_in": "r²SCAN", "starting_structure": "a calculated one from the Materials Project"}, "ground_state": {"method": "r²SCAN", "program": "dft", "energy_above_hull_meV_per_atom": 36, "magnetic_order": "none"}, "notes_on_the_results": {"notes": ["The conductivity would be 13% higher without four-phonon scattering, and 1% lower in the relaxation-time approximation.", "Our own correction for the longest sound waves, which phono3py's mesh samples poorly, gives 11% of the conductivity.", "Tunnelling isn't calculated again for the mean values without four-phonon scattering, with one isotope of each element and in grains, but is held at 0.25 W/(m K).", "By the fitted force constants, the lowest optical mode at Γ is 49 cm⁻¹, moving the atoms mostly along a, with 62% of its kinetic energy on Sr (47% on Sr1 and 15% on Sr2), 22% on S (15% on S2) and 16% on Zn; and the lowest mode of the waves that double the cell, at q = (0, 0, 1/2), is 27 cm⁻¹, moving the atoms mostly along b, with 53% of its kinetic energy on Sr (27% on Sr2 and 26% on Sr1), 28% on S and 19% on Zn. Under 40 cm⁻¹ the fit can be off by tens of cm⁻¹, and can hide a weak instability.", "At 600 K its phonons are strongly damped. Heat then also shifts their frequencies, which is left out, and can change the value by a third or more.", "A separate calculation of its harmonic spectrum, by frozen waves, found no imaginary mode at its own wavevectors."]}, "run_times": {"this_property": ["Drawing of randomly displaced supercells: 2 s on 4 vCPUs (AMD EPYC).", "r²SCAN single point, 28 runs: from 21 s to 1.9 min (both of those: 72 atoms, 4 k-points) on 4 vCPUs, summing to 29 min.", "r²SCAN single point, 32 runs: from 13 s (72 atoms, 4 k-points) to 71 s (120 atoms, 2×2×2 k-mesh) on 16 vCPUs (AMD EPYC), summing to 15 min.", "r²SCAN single point, 2 runs (4 k-points): 3 s (96 atoms) and 3 s (120 atoms) on one H100 GPU.", "r²SCAN DFPT permittivity and Born charges with their ground state (24 atoms, 30 k-points, further k-points of its own for the field's response): 67 s on 16 vCPUs (AMD EPYC).", "phono3py and FourPhonon, phonon Boltzmann transport with three-phonon scattering and randomly sampled four-phonon processes, after a fit of force constants to given forces (24 atoms, 273 three-phonon q-points): 4.8 min on 16 vCPUs (Intel Xeon).", "Together these used 7.5 vCPU-hours and 6 s of an H100."]}}